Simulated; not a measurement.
{"formula": "LiBaGdS3", "space_group": "C2/m", "property": "band gap", "method": {"name": "HSE06, without phonons or spin–orbit coupling", "program": "dft", "known_error": "In our tests on 150 semiconductors to which it gave 1 to 4 eV, HSE06 missed the measured gap by 0.3 eV on average, and was up to about 1 eV too narrow in ionic ones."}, "notes": ["Whether the gap is direct is judged in the zone of the magnetic cell, which is twice as large as the crystal's primitive cell and folds its bands.", "HSE06 with spin–orbit coupling isn't set up here for magnets.", "The remaining notes are on the crystal's structure and ground state.", "r²SCAN can choose the wrong magnetic order, or give one to a crystal that really has none."], "caution": "The crystal's structure or ground state is in some doubt; see the notes after the results.", "values": {"band_gap_eV": 2.58, "gap_type": "indirect", "least_direct_gap_eV": 2.77, "band_gap_with_spin_orbit_eV": null}, "structure": {"cell": {"a": 17.313, "b": 4.094, "c": 8.61, "beta": 103.98}, "sites": [["Li", "4i", 0.006, 0, 0.7008], ["Ba", "4i", 0.3641, 0, 0.9341], ["Gd", "4i", 0.3358, 0, 0.4182], ["S", "2a", 0, 0, 0], ["S", "2d", 0, 0.5, 0.5], ["S", "4i", 0.1693, 0, 0.3647], ["S", "4i", 0.1702, 0, 0.7992]], "relaxed_in": "r²SCAN", "starting_structure": "a calculated one from the Open Quantum Materials Database"}, "ground_state": {"method": "r²SCAN", "program": "dft", "energy_above_hull_meV_per_atom": 16, "band_gap_eV": 2.07, "magnetic_order": "antiferromagnetic"}, "notes_on_the_results": {"notes": ["The remaining notes are on the crystal's structure and ground state.", "The crystal lies 16 meV per atom above another structure of this formula, one from OQMD in space group Cmcm."]}, "run_times": {"this_property": ["HSE06 single point with band energies (24 atoms, 18 k-points, bands at 6 k-points, spin-polarised): 96 s on 32 vCPUs (Intel Xeon)."]}}